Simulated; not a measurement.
{"formula": "GdSb2", "space_group": "Cmce", "property": "electric field gradients and quadrupole couplings", "method": {"name": "r²SCAN+rVV10", "program": "dft", "known_error": "In our tests on 74 crystals, none a known magnet or with a U, 83 quadrupole couplings lay typically 10% from the measured ones, but small ones can be far off, and in four salts with nearly degenerate d orbitals Fe's Mössbauer splittings were mostly 1.6 to 3 times too large."}, "notes": ["The gradients are for atoms at rest. Vzz is the tensor's principal value of largest size. A coupling is the size of eQVzz/h, for the isotope's tabulated quadrupole moment Q (Stone, IAEA, INDC(NDS)-0833, 2021). A site's number counts its element's sites in the structure's order.", "Spin–orbit coupling is left out, which can move the gradients at and beside Gd and Sb. In our tests it moved some heavy elements' by next to nothing, and Bi's in Bi₂Se₃ by over half.", "The gradient at Gd is less sure than the known error says: in our tests on three metals, Gd's was 0.4 to 1.6 times the measured one.", "The gradients are those of the magnetic state, whose order, uneven filling of the orbitals or slight distortion can give a site a gradient or an asymmetry that the structure's symmetry forbids. Where it makes a site's atoms differ, the largest is given. An NQR line leaves out the hyperfine field of that order, which would split it."], "caution": "Some of these results are doubtful; see the notes after them.", "structure": {"cell": {"a": 6.162, "b": 6.027, "c": 18.042}, "sites": [["Gd", "8f", 0, 0.1435, 0.1104], ["Sb", "8e", 0.25, 0.3763, 0.25], ["Sb", "8f", 0, 0.1383, 0.4367]], "relaxed_in": "r²SCAN+rVV10", "starting_structure": "a calculated one from the Open Quantum Materials Database"}, "values": {"sites": {"Gd": {"Vzz_1e21_V_per_m2": 4.48, "asymmetry": 0.59, "isotope": "155Gd", "quadrupole_coupling_size_MHz": 137, "highest_NQR_line_MHz": 72.6}, "Sb1": {"Vzz_1e21_V_per_m2": -37.4, "asymmetry": 0.01, "Vzz_axis": "along c", "isotope": "121Sb", "quadrupole_coupling_size_MHz": 491, "highest_NQR_line_MHz": 147}, "Sb2": {"Vzz_1e21_V_per_m2": 36.7, "asymmetry": 0.02, "Vzz_axis": "towards a neighbouring Sb", "isotope": "121Sb", "quadrupole_coupling_size_MHz": 482, "highest_NQR_line_MHz": 145}}}, "ground_state": {"method": "r²SCAN+rVV10", "program": "dft", "energy_above_hull_meV_per_atom": 14, "magnetic_order": "antiferromagnetic"}, "notes_on_the_results": {"notes": ["By Löwdin's projections, Sb1's p orbital along the axis of Vzz holds 1.38 electrons, and the two across it 1.00 each on average; Sb2's p orbital along the axis of Vzz holds 0.95 electrons, and the two across it 1.34 each on average. These counts move charge from anions to cations, so they compare only between sites with like neighbours, and to about 0.03 electron. In our tests such counts followed large changes of a gradient, but not always those of about 10%.", "At Gd, a coarser mesh of k-points may change the gradient by up to a quarter, or by 0.04 × 10²¹ V/m² where it is small.", "The remaining notes are on the crystal's structure and ground state.", "r²SCAN+rVV10 can choose the wrong magnetic order in a metal."]}, "run_times": {"this_property": ["r²SCAN+rVV10 single point with electric field gradients, 2 runs (24 atoms, spin-polarised): 3.2 min (128 k-points) and 13 min (312 k-points) on 16 vCPUs (AMD EPYC).", "r²SCAN+rVV10 single point (24 atoms, 128 k-points, spin-polarised): 4.0 min on 16 vCPUs (AMD EPYC).", "Together these used 5.4 vCPU-hours."]}}